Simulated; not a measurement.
{"formula": "LiBeN2H5F4", "space_group": "Pna2_1", "property": "point defect", "of": {"defect": "Be vacancy"}, "method": {"name": "r²SCAN supercell at one k-point, searched from several starting structures in PBEsol, corrected for its size, and set against HSE06's band edges", "program": "VASP 6.6.1, with our DFT code for the band edges and the permittivity, and pydefect 0.10.1 for the correction"}, "notes": ["Charges from +2 to −2 were calculated, in a supercell of 104 atoms whose images lie 10.1 Å apart. There, at one mean-value k-point, away from Γ, VASP relaxed twelve defect structures with PBEsol, and then, with r²SCAN, the best at each charge that the defect held. A relaxation stops, often at its first step in the second functional, once it is predicted to gain under 4 meV more in the first or 8 meV in the second, and that gain is counted. One that runs out of steps may have up to 50 meV left. The size correction (after Kumagai and Oba) uses a static permittivity of 4.6 to 6.0 by axis.", "Only the nearest neighbours are listed, so longer bonds may be left out.", "The remaining notes are on the crystal's structure and ground state.", "The gap in r²SCAN is typically 20 to 30% too narrow, by our tests."], "caution": "Some of these results are doubtful; see the notes after them.", "values": {"stable_charges": null, "transition_levels": null, "formation_energy_with_fermi_level_at_valence_band_top_eV": null, "formation_energy_with_fermi_level_in_mid_gap_eV": null}, "structure": {"cell": {"a": 9.789, "b": 8.807, "c": 5.046}, "sites": [["Li", "4a", 0.1817, 0.0635, 0], ["Be", "4a", 0.158, 0.8712, 0.4995], ["N", "4a", 0.0222, 0.5868, 0.9861], ["N", "4a", 0.0562, 0.275, 0.4916], ["H", "4a", 0.0099, 0.5397, 0.8009], ["H", "4a", 0.0265, 0.1986, 0.349], ["H", "4a", 0.0463, 0.2265, 0.6766], ["H", "4a", 0.122, 0.6174, 0.0039], ["H", "4a", 0.1575, 0.3009, 0.4593], ["F", "4a", -0.0025, 0.8587, 0.4821], ["F", "4a", 0.195, 0.8868, 0.8003], ["F", "4a", 0.2029, 0.015, 0.3496], ["F", "4a", 0.2215, 0.7274, 0.3803]], "relaxed_in": "r²SCAN", "starting_structure": "a measured one from the Crystallography Open Database"}, "ground_state": {"method": "r²SCAN", "program": "our DFT code", "energy_above_hull_meV_per_atom": 107, "magnetic_order": "none"}, "notes_on_the_results": {"notes": ["The band edges are HSE06's, by our DFT code, 7.5 eV apart. Aligned by the mean electrostatic potential, HSE06's valence-band top lies 0.81 eV below r²SCAN's, and its conduction-band bottom 0.42 eV above r²SCAN's, whose gap is 6.30 eV with the supercell's settings. Unless it is said below, a deep level stays put while those edges move, so its depth changes by that edge's shift.", "The defect's levels aren't settled, since at a charge of +2, 0 and −1 the whole cell rearranged.", "The study goes on without counting those runs of the defect, so none of the numbers below is settled. That leaves no calculated state at a charge of +2, 0 and −1, though one there may be stable. It may lie far lower, so any formation energy below may be far too high, and any charge beyond those that were calculated is a guess. As the Fermi level rises through the gap, the defect's charge goes from 0 to −1, then −2. (0/−1) isn't settled: at a charge of 0, a state that holds its hole may be missing. (−1/−2) isn't settled: at a charge of −1, a state that holds its hole may be missing. It isn't known whether the defect can turn positive.", "At a charge of −2, one H atom nearby moves 1.0 Å, and then has 1 N at 1.03 Å, while 6 other H atoms move 0.6 to 0.9 Å.", "Formation energy, not settled: 3.15 eV with the Fermi level in mid-gap (10.19 eV or less at the valence-band top and −4.38 eV at the conduction-band bottom), with a chemical potential, counted from the element at 0 K, of −3.40 eV for Be, in equilibrium with solid LiF from the Materials Project, solid Be(NH₃)₂F₂ from the Materials Project, solid (NH₄)₂BeF₄ from the Materials Project and solid NH₄Li₂Be₂F₇ from the Materials Project. By these energies the crystal can't form from F₂, H₂ and N₂ at 1000 K and 1 bar (−1.09 eV for F, −0.71 eV for H and −1.03 eV for N), so, of the growths that its competing phases allow, the one that needs the least of those gases is taken, whether or not it is the best. Where the energy is below zero, the defect would form until it had moved the Fermi level. These energies put the crystal 107 meV per atom above its competing phases of other formulas, so it is taken as level with them, which narrows the chemical potentials' range or fixes them.", "At a charge of +2, 0, −1 and −2 at least one starting structure didn't settle, or rearranged the whole cell, and is left out.", "These further numbers aren't settled. States at a charge of +2 and 0 aren't counted, since the whole cell rearranged. If they are counted, then by r²SCAN's own states, at +2, 0 and −2, (+2/0) lies 1.95 eV above the valence-band top, and (0/−2) lies 3.40 eV above the valence-band top. With a calculated band mass of 7 free-electron masses, a hydrogen-like model would bind the hole at a charge of −1 by roughly 13 eV, though it doesn't hold for so tight an orbit."], "on_the_method": {"known_error": "This sort of defect wasn't checked systematically, but donors' levels deeper than 0.1 eV were 0.4 eV from measured ones on average, and anion vacancies' 0.6 eV; formation energies were 0.5 eV off for Schottky and Frenkel pairs, nearly all in halides, and a like calculation of neutral oxygen vacancies was 0.8 eV off."}}, "run_times": {"this_property": ["Our DFT code, r²SCAN single point (52 atoms, 24 k-points): 36 s on 4 vCPUs (Intel Xeon).", "Our DFT code, r²SCAN single point (52 atoms, 90 k-points): 9 s on 16 vCPUs (AMD EPYC).", "Our DFT code, HSE06 single point with band energies (52 atoms, 18 k-points, bands at 1 k-point): 1.9 min on 16 vCPUs (AMD EPYC).", "Our DFT code, r²SCAN single point with band energies (52 atoms, 54 k-points, bands at 4 k-points): 16 s on 16 vCPUs (AMD EPYC).", "Our DFT code, r²SCAN DFPT Γ-point phonons, permittivity and Born charges with their ground state (52 atoms, 24 k-points, further k-points of its own for the field's response): 70 s on 16 vCPUs (AMD EPYC).", "pydefect, finite-size charge corrections, 13 runs: 2 to 3 s each on 4 vCPUs (AMD EPYC), summing to 31 s.", "Its runs, timed or not, include those on the perfect crystal, and any on an element, but not those behind its hull of competing phases."]}}